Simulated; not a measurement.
{"formula": "TiAl", "space_group": "P4/mmm", "property": "the elastic constants, and the bulk, shear and Young's moduli, in a hybrid", "method": {"name": "small strains in a hybrid, starting from the crystal as relaxed in HSEsol", "program": "dft", "run_in": "HSEsol", "as_run": ["There are no reliable elastic constants in HSEsol. A cell's moments in r²SCAN differ between the two k-meshes, so it can't correct for the coarse k-mesh."], "in_general": "The crystal is strained slightly along each independent direction, in the hybrid that relaxed it and its own magnetic order. Each cell's atoms are relaxed on a coarse k-mesh, and r²SCAN's change of stress on a fine one corrects for that, except in a magnetic or correlated insulator, or where a strain nearly closes r²SCAN's gap. The moduli are Hill's means at 0 K. The DFT code relaxes the crystal and each strained cell's atoms, and gives the stresses. Our own scripts combine them and fit the constants.", "caveats": ["Those differ slightly, which adds to the error of any difference between the runs, and can by itself fail a check."]}, "caution": "Some of these results are doubtful; see the notes after them.", "structure": {"cell": {"a": 2.79, "c": 4.087}, "sites": [["Ti", "1a", 0, 0, 0], ["Al", "1d", 0.5, 0.5, 0.5]], "relaxed_in": "HSEsol", "starting_structure": "a calculated one from the Materials Project"}, "values": {"bulk_modulus_in_GPa": null, "shear_modulus_in_GPa": null, "Young's_modulus_in_GPa": null}, "notes_on_the_results": {"notes": ["There are no reliable elastic constants in HSEsol. A cell's moments in r²SCAN differ between the two k-meshes, so it can't correct for the coarse k-mesh.", "A linear fit to the stresses all the same gives, in GPa, C₁₁ = 218, C₁₂ = 57.5, C₁₃ = 70.1, C₃₃ = 193, C₄₄ = 125, C₆₆ = 65.1 (atoms relaxed under strains of about 2%, x along a and y in the plane of a and b). Hill's mean of those gives a bulk modulus of 114 GPa and a shear modulus of 87.9 GPa. These numbers may be far off, and don't count as results."]}, "run_times": {"this_calculation": ["r²SCAN relaxation in a fixed cell for the elastic constants, 10 runs (4 atoms, 19×19×19 k-mesh, spin-polarised, 1 step): 12 to 83 s each on 16 vCPUs, summing to 7.2 min.", "HSEsol relaxation in a fixed cell for the elastic constants, 5 runs (4 atoms, 432 k-points, spin-polarised, 1 step): 3.5 to 7.9 min each on 16 vCPUs, summing to 27 min.", "r²SCAN single point for the elastic constants, 18 runs (4 atoms, spin-polarised): from 4 s (432 k-points) to 8 s (600 k-points) on 4 vCPUs (AMD EPYC), summing to 1.7 min.", "r²SCAN single point for the elastic constants, 10 runs (4 atoms, 19×19×19 k-mesh, spin-polarised): 10 to 59 s each on 16 vCPUs, summing to 5.0 min.", "HSEsol single point for the elastic constants, 4 runs (4 atoms, 600 k-points, spin-polarised): 4.7 to 14 min each on 16 vCPUs, summing to 36 min.", "Together these used 20 vCPU-hours."]}}